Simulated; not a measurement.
{"material": "amorphous Hf₀.₈Ga₀.₂O₁.₉ on GaN", "family": "amorphous insulators on GaN and silicon carbide", "design": {"channel": "GaN", "host": "Hf", "guest": "Ga", "share": 0.2, "nitrogen": 0}, "what": "one cell of amorphous Hf₀.₈Ga₀.₂O₁.₉", "formula": "Ga8Hf32O76", "method": "Quenched from the melt with the learned potential PET-MAD, which also gave the vibrations, and relaxed with its cell in r²SCAN (our DFT code). The gap with vibrations is from one snapshot, so its difference from the gap at rest is noisy. A gap is at Γ. It passes over one filled level for every 20 anions, and up to as many empty ones that are spread over fewer than ten atoms. The optical permittivity is from r²SCAN in VASP.", "check_against_measurements": {"summary": "Barriers for holes were compared with 18 photoemission values from three groups, mostly of simple oxides on GaN. A change of insulator within one group's values was 0.63 eV off, against 1.03 eV for predicting no change, but among the metal oxides alone it was hardly better than predicting no change. Barriers for electrons failed the same check (1.6 eV off, no better than no change), and oxynitrides, the interface's own dipole and the other properties are unchecked.", "properties": {"barrier for holes": {"bar": "missed, with an error in a change of 0.63 eV, where 0.5 was allowed and predicting no change gives 1.03", "least_change_taken_as_resolved": "0.65 eV"}}, "failed": {"barrier for electrons": "an error in a change of 1.63 eV, against a bar of 0.50 and 1.60 for predicting no change"}}, "known_limit": "Against 12 measured cases on GaN and SiC, ten of this method's conduction edges were within about 0.8 eV, as often high as low. MgO's was about 3 eV too low, and that of an oxide of Al and Ti 1.5 eV too high. So a change in the barrier for electrons between insulators was no better than predicting none.", "caveats": ["By our own rule, a cell is partly crystallised if its cations' strongest Bragg peak is over half a perfect crystal's. Glassy ones have 0.15 to 0.4 of it, and some lie between.", "The hybrid's gaps of these glasses can miss those of real films by about 2 eV either way. Silica's is 9.9 eV against a measured 8.9 (Afanas'ev and Stesmans, 2000), and MgO's barriers on GaN are 2.3 eV for holes and 0.1 for electrons, against a measured 1.2 and 2.8 (Supardan and colleagues, 2019)."], "quench_ps": 13.8, "partly_crystallised": false, "density_g_cm3": 8.476, "optical_permittivity_zz": 4.111, "gap_ev": {"r2scan": 4.157, "hse06": 5.248, "dielectric_dependent_pbe0": 5.93, "dielectric_dependent_pbe0_with_vibrations": 5.502}, "cations": {"Ga": {"anions_around": 4.375, "median_bond_angstrom": 1.891}, "Hf": {"anions_around": 6.562, "median_bond_angstrom": 2.126}}, "largest_force_left_ev_angstrom": 0.249, "structure_from_learned_potential": {"lattice_angstrom": [[11.505, 0.0, 0.0], [0.0, 11.505, 0.0], [0.0, 0.0, 11.505]], "sites_fractional": [["O", 0.7921, 0.471, 0.4907], ["Ga", 0.4851, 0.1648, 0.3307], ["O", 0.2481, 0.2674, 0.7373], ["O", 0.5844, 0.1771, 0.1636], ["Hf", 0.2456, 0.1818, 0.0773], ["O", 0.6053, 0.9295, 0.1207], ["Hf", 0.1243, 0.6877, 0.1976], ["O", 0.5197, 0.3247, 0.3077], ["Hf", 0.3149, 0.6945, 0.9191], ["O", 0.1968, 0.8267, 0.8481], ["O", 0.3728, 0.831, 0.0108], ["Hf", 0.917, 0.4171, 0.5974], ["O", 0.3004, 0.0128, 0.1016], ["Hf", 0.6525, 0.3498, 0.1745], ["O", 0.8519, 0.0528, 0.0933], ["O", 0.5949, 0.326, 0.8441], ["Hf", 0.4259, 0.8984, 0.1859], ["Hf", 0.5717, 0.5008, 0.9125], ["O", 0.368, 0.1927, 0.9504], ["Hf", 0.1363, 0.5269, 0.4339], ["O", 0.332, 0.7959, 0.3098], ["O", 0.2657, 0.6397, 0.0993], ["O", 0.116, 0.7158, 0.3809], ["O", 0.1272, 0.5292, 0.2603], ["O", 0.0312, 0.2721, 0.6402], ["Hf", 0.1531, 0.9299, 0.7036], ["O", 0.8506, 0.2517, 0.5002], ["O", 0.7408, 0.9025, 0.7965], ["Hf", 0.0859, 0.2577, 0.8067], ["O", 0.519, 0.7209, 0.1884], ["O", 0.9816, 0.7937, 0.2259], ["Hf", 0.8687, 0.0204, 0.8373], ["O", 0.0315, 0.5553, 0.5897], ["O", 0.0195, 0.6189, 0.0618], ["O", 0.5187, 0.5507, 0.4827], ["O", 0.1129, 0.2685, 0.9868], ["O", 0.7549, 0.3113, 0.3127], ["Hf", 0.9719, 0.861, 0.3925], ["Hf", 0.1118, 0.4624, 0.9976], ["O", 0.8053, 0.6393, 0.6544], ["O", 0.503, 0.1823, 0.7047], ["Hf", 0.4921, 0.6821, 0.3605], ["Hf", 0.941, 0.1188, 0.5727], ["O", 0.8912, 0.728, 0.476], ["Ga", 0.5281, 0.3471, 0.6893], ["Ga", 0.2407, 0.9279, 0.9792], ["Hf", 0.4251, 0.4002, 0.438], ["O", 0.3808, 0.2173, 0.4608], ["O", 0.674, 0.6739, 0.3634], ["O", 0.0931, 0.1528, 0.4663], ["O", 0.0455, 0.9911, 0.2883], ["Ga", 0.9063, 0.3255, 0.3493], ["O", 0.0064, 0.4071, 0.4318], ["O", 0.1236, 0.8325, 0.0589], ["Hf", 0.9523, 0.2238, 0.0717], ["Ga", 0.1056, 0.1378, 0.3056], ["O", 0.2952, 0.8637, 0.628], ["O", 0.2326, 0.2054, 0.2456], ["O", 0.9536, 0.9066, 0.9378], ["O", 0.8228, 0.3631, 0.7291], ["Ga", 0.6939, 0.2724, 0.4552], ["Hf", 0.6234, 0.0583, 0.7312], ["O", 0.979, 0.2294, 0.2475], ["Hf", 0.8421, 0.5663, 0.048], ["Hf", 0.4678, 0.8454, 0.6684], ["O", 0.7482, 0.4617, 0.9375], ["O", 0.0604, 0.4178, 0.8353], ["O", 0.3887, 0.7059, 0.7599], ["O", 0.5813, 0.3352, 0.5377], ["O", 0.4374, 0.7573, 0.5137], ["O", 0.3908, 0.4162, 0.6204], ["O", 0.005, 0.0413, 0.7215], ["O", 0.7503, 0.4935, 0.1715], ["Hf", 0.3741, 0.5056, 0.1283], ["Hf", 0.7622, 0.3012, 0.8725], ["O", 0.0785, 0.0879, 0.0848], ["O", 0.9205, 0.1901, 0.8884], ["O", 0.4698, 0.9785, 0.7875], ["O", 0.7899, 0.1084, 0.6857], ["O", 0.7943, 0.8942, 0.3071], ["Hf", 0.6847, 0.9627, 0.4323], ["O", 0.3982, 0.532, 0.302], ["Hf", 0.9902, 0.9393, 0.1217], ["Ga", 0.7609, 0.6239, 0.4878], ["O", 0.7926, 0.7243, 0.1006], ["Hf", 0.6807, 0.0787, 0.0706], ["O", 0.1008, 0.8858, 0.5232], ["Hf", 0.0362, 0.7414, 0.9057], ["O", 0.8787, 0.6672, 0.8815], ["O", 0.6319, 0.6611, 0.9147], ["O", 0.8683, 0.9865, 0.4878], ["O", 0.1601, 0.6105, 0.8948], ["Hf", 0.6857, 0.7869, 0.2124], ["O", 0.5483, 0.5069, 0.7384], ["O", 0.5684, 0.8688, 0.3489], ["Hf", 0.2329, 0.2293, 0.5518], ["O", 0.0208, 0.7902, 0.7273], ["O", 0.5307, 0.4334, 0.0805], ["O", 0.4215, 0.0337, 0.285], ["O", 0.9553, 0.4055, 0.059], ["Hf", 0.3512, 0.1298, 0.7951], ["O", 0.267, 0.6205, 0.5278], ["O", 0.2584, 0.3917, 0.0811], ["Ga", 0.9571, 0.6926, 0.6226], ["O", 0.208, 0.0407, 0.8596], ["O", 0.6016, 0.9521, 0.5923], ["Hf", 0.4362, 0.59, 0.6312], ["O", 0.6328, 0.1244, 0.4086], ["O", 0.6985, 0.1052, 0.8945], ["O", 0.2455, 0.0763, 0.6397], ["Hf", 0.2541, 0.7869, 0.4722], ["O", 0.7675, 0.2587, 0.0591], ["O", 0.2415, 0.3906, 0.4555], ["Hf", 0.7281, 0.7251, 0.7919], ["O", 0.406, 0.5505, 0.95], ["O", 0.5925, 0.7255, 0.6758]]}, "structure_after_r2scan": {"lattice_angstrom": [[10.966, -0.54, 0.067], [-0.54, 11.218, 0.339], [0.067, 0.339, 11.96]], "sites_fractional": [["O", 0.7587, 0.4873, 0.5174], ["Ga", 0.4039, 0.1469, 0.32], ["O", 0.2315, 0.348, 0.7363], ["O", 0.575, 0.1407, 0.1593], ["Hf", 0.2743, 0.213, 0.0558], ["O", 0.618, 0.8961, 0.0979], ["Hf", 0.1375, 0.7066, 0.2005], ["O", 0.5179, 0.2897, 0.3121], ["Hf", 0.394, 0.7116, 0.8957], ["O", 0.2057, 0.8939, 0.8394], ["O", 0.392, 0.835, 0.014], ["Hf", 0.8931, 0.4177, 0.5866], ["O", 0.3531, 0.0405, 0.0902], ["Hf", 0.6523, 0.3225, 0.175], ["O", 0.8678, 0.0575, 0.1049], ["O", 0.6309, 0.3192, 0.8027], ["Hf", 0.4289, 0.9035, 0.1761], ["Hf", 0.5334, 0.4512, 0.9111], ["O", 0.4063, 0.2929, 0.9302], ["Hf", 0.1308, 0.5599, 0.4362], ["O", 0.3123, 0.7758, 0.2693], ["O", 0.2598, 0.6174, 0.1137], ["O", 0.1069, 0.7448, 0.3828], ["O", 0.1057, 0.5479, 0.2765], ["O", 0.0275, 0.2714, 0.6404], ["Hf", 0.161, 0.9362, 0.678], ["O", 0.8283, 0.2488, 0.5091], ["O", 0.7495, 0.8873, 0.8056], ["Hf", 0.0606, 0.3376, 0.8068], ["O", 0.5137, 0.6601, 0.2025], ["O", 0.9789, 0.7992, 0.2203], ["Hf", 0.8811, 0.0233, 0.8384], ["O", 0.032, 0.5597, 0.5856], ["O", 0.0344, 0.6366, 0.055], ["O", 0.4731, 0.5342, 0.5176], ["O", 0.1363, 0.3026, 0.9608], ["O", 0.7628, 0.2725, 0.3058], ["Hf", 0.9577, 0.8646, 0.386], ["Hf", 0.1564, 0.5037, 0.0012], ["O", 0.8167, 0.6111, 0.6926], ["O", 0.4941, 0.1436, 0.7364], ["Hf", 0.459, 0.6649, 0.3754], ["Hf", 0.9181, 0.1099, 0.5748], ["O", 0.8774, 0.7403, 0.506], ["Ga", 0.5491, 0.3123, 0.6705], ["Ga", 0.2765, 0.9498, 0.9733], ["Hf", 0.4339, 0.3712, 0.4403], ["O", 0.3177, 0.218, 0.4364], ["O", 0.645, 0.6818, 0.3927], ["O", 0.0712, 0.1699, 0.4567], ["O", 0.0528, 0.0018, 0.2857], ["Ga", 0.9178, 0.3187, 0.3436], ["O", 0.9911, 0.4179, 0.4368], ["O", 0.1501, 0.8588, 0.0631], ["Hf", 0.974, 0.2362, 0.0695], ["Ga", 0.1223, 0.1532, 0.3074], ["O", 0.3105, 0.88, 0.6039], ["O", 0.271, 0.1885, 0.2315], ["O", 0.9669, 0.9176, 0.9467], ["O", 0.8845, 0.3812, 0.7596], ["Ga", 0.6769, 0.2209, 0.435], ["Hf", 0.6153, 0.0154, 0.7525], ["O", 0.0099, 0.2543, 0.239], ["Hf", 0.8497, 0.5614, 0.046], ["Hf", 0.472, 0.8012, 0.6407], ["O", 0.7252, 0.4618, 0.9429], ["O", 0.0932, 0.5011, 0.8416], ["O", 0.3703, 0.6596, 0.7247], ["O", 0.5879, 0.307, 0.5226], ["O", 0.4729, 0.8152, 0.4725], ["O", 0.3876, 0.315, 0.6116], ["O", 0.9959, 0.0189, 0.7085], ["O", 0.7705, 0.4661, 0.1763], ["Hf", 0.3925, 0.5137, 0.1494], ["Hf", 0.7765, 0.305, 0.8838], ["O", 0.1032, 0.1156, 0.0857], ["O", 0.9318, 0.1967, 0.8943], ["O", 0.4898, 0.8693, 0.7964], ["O", 0.7849, 0.1056, 0.6999], ["O", 0.7861, 0.8733, 0.3129], ["Hf", 0.6512, 0.922, 0.4309], ["O", 0.384, 0.4951, 0.3203], ["Hf", 0.0089, 0.9505, 0.1199], ["Ga", 0.7213, 0.6395, 0.5332], ["O", 0.7778, 0.7027, 0.0993], ["Hf", 0.6906, 0.063, 0.071], ["O", 0.1078, 0.9156, 0.5093], ["Hf", 0.0597, 0.7625, 0.9073], ["O", 0.8797, 0.6805, 0.895], ["O", 0.5781, 0.6412, 0.8806], ["O", 0.8449, 0.9862, 0.4798], ["O", 0.2129, 0.675, 0.9105], ["Hf", 0.6795, 0.7637, 0.2127], ["O", 0.4807, 0.4505, 0.7446], ["O", 0.5534, 0.869, 0.2926], ["Hf", 0.1967, 0.2517, 0.5644], ["O", 0.0465, 0.7803, 0.7286], ["O", 0.5288, 0.4167, 0.09], ["O", 0.3563, 0.9858, 0.3312], ["O", 0.9694, 0.4147, 0.0336], ["Hf", 0.34, 0.2096, 0.7916], ["O", 0.2902, 0.6648, 0.4788], ["O", 0.2598, 0.3862, 0.1095], ["Ga", 0.9598, 0.6888, 0.6338], ["O", 0.2555, 0.1061, 0.9085], ["O", 0.603, 0.9507, 0.603], ["Hf", 0.3483, 0.5028, 0.6464], ["O", 0.5988, 0.0792, 0.402], ["O", 0.7003, 0.0907, 0.9027], ["O", 0.231, 0.1138, 0.6732], ["Hf", 0.2658, 0.8494, 0.4375], ["O", 0.7715, 0.2531, 0.0576], ["O", 0.2369, 0.431, 0.5119], ["Hf", 0.7305, 0.7071, 0.7996], ["O", 0.3843, 0.538, 0.9604], ["O", 0.63, 0.714, 0.6395]]}, "run_times": ["r²SCAN and HSE06 on the channel's crystal in our DFT code (4 atoms): 11 s on 16 vCPUs (Intel Xeon).", "melt, quench and vibrations of the glass with PET-MAD, 6 runs (116 atoms): 2,748 to 3,529 s each on 4 vCPUs (AMD EPYC).", "r²SCAN relaxation of the glass in our DFT code, 6 runs (116 atoms): 183 to 1,103 s each on 16 vCPUs (AMD EPYC).", "levels of the glass in our DFT code, once with HSE06 and twice with dielectric-dependent PBE0, 6 runs (116 atoms): 951 to 1,694 s each on 16 vCPUs (AMD EPYC).", "melt and quench of the insulator on the channel with PET-MAD, 10 runs (293 atoms): 785 to 4,242 s each on 16 vCPUs (AMD EPYC, Intel Xeon).", "r²SCAN relaxation of the stack in our DFT code, 10 runs (383 atoms): 478 to 972 s each on 16 vCPUs (AMD EPYC)."]}